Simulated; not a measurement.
{"formula": "HfCr5P3", "space_group": "P2_1/m", "property": "Bader charges", "method": {"name": "r²SCAN, with Bader's analysis of the density", "program": "our DFT code", "known_error": "In our tests on over 100 crystals, our DFT code's and VASP's mean charges of an element differed by 0.01 e in the median, and by about 0.3 e at most, in perchlorates, where our DFT code's match a calculation with all the electrons."}, "notes": ["Sites are numbered by element in the order of the structure's list, and are given only where an element's atoms differ by 0.05 e or more.", "A Bader charge is not an oxidation state: in a salt it's usually smaller, and in an alloy it also counts how the atoms share the space.", "Our own script averages the atoms' charges, and gives any maximum of the density on a bond between two like atoms of a non-metal or metalloid to those atoms.", "Electrons between the atoms, as in an electride, count as an atom's unless the density has a maximum there.", "The values leave out spin–orbit coupling.", "The remaining notes are on the crystal's structure and ground state.", "r²SCAN puts the magnetic metals Cr, Fe and Co too low in energy beside many of their compounds, so one that has been made can seem unstable, most of all where that element is among its competing phases.", "r²SCAN can give a metal moments that are too large, or that the real one lacks, and can choose the wrong order.", "r²SCAN's large moments on Cr made several metals' volumes over 5% too large in our tests."], "caution": "The crystal's structure or ground state is in some doubt; see the notes after the results.", "values": {"mean_charges_e": {"Hf": 1.69, "Cr": 0.64, "P": -1.62}, "charges_of_unlike_sites_e": {"Cr1": 0.59, "Cr2": 0.58, "Cr3": 0.59, "Cr4": 0.84, "Cr5": 0.58, "P1": -1.63, "P2": -1.59, "P3": -1.65}, "mean_basin_volumes_Å3": {"Hf": 13.6, "Cr": 10.7, "P": 17.6}}, "structure": {"cell": {"a": 7.163, "b": 3.618, "c": 9.405, "beta": 100.79}, "sites": [["Hf", "2e", 0.1931, 0.25, 0.2783], ["Cr", "2e", 0.0824, 0.25, 0.5836], ["Cr", "2e", 0.3753, 0.25, 0.0053], ["Cr", "2e", 0.4584, 0.25, 0.5812], ["Cr", "2e", 0.6863, 0.25, 0.2273], ["Cr", "2e", 0.8724, 0.25, 0.9943], ["P", "2e", 0.0893, 0.25, 0.8318], ["P", "2e", 0.5731, 0.25, 0.8279], ["P", "2e", 0.7499, 0.25, 0.4963]], "relaxed_in": "r²SCAN", "starting_structure": "a guess, made by putting other elements into another crystal's structure, and relaxing or resizing it with learned potentials"}, "ground_state": {"method": "r²SCAN", "program": "our DFT code", "energy_above_hull_meV_per_atom": 20, "magnetic_order": "antiferromagnetic", "kind_of_order_is_decided_in_this_method": false}, "notes_on_the_results": {"notes": ["The remaining notes are on the crystal's structure and ground state.", "The magnetic order is undecided, since the lowest states are too close to rank with confidence."]}, "run_times": {"this_property": ["Our DFT code, r²SCAN single point with Bader charges (18 atoms, 360 k-points, spin-polarised): 3.1 min on 16 vCPUs (AMD EPYC)."]}}